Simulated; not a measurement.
{"formula": "K2AmF7", "space_group": "C2/c", "property": "effective masses", "method": {"name": "r²SCAN without spin–orbit coupling or phonons, as the bare bands' conductivity masses, averaged over each edge's carriers at 300 K", "program": "The DFT code and BoltzTraP2 26.3.1"}, "notes": ["A carrier's mass is the harmonic mean over directions.", "The distance to the next band is the least at one k-point, among the states within 0.1 eV of the edge.", "A density-of-states mass is that of one band with both spins which would hold as many carriers.", "The moments are held in their order, which a real crystal may have lost at 300 K. Another order, even of nearly the same energy, can halve or double a heavy mass.", "Values are capped at 50 mₑ. A heavier mass is only rough, and the interpolation's noise can make it far too light.", "In reality an actinide's 5f bands are much changed by spin–orbit coupling and by correlation, which are left out, so the figures for any edge that is made of them are only a rough guide.", "Coordinates of k are in the reciprocal axes of the conventional cell.", "The remaining notes are on the crystal's structure and ground state.", "Nearly all the compounds of Am from which the hull is built are copies of like elements' compounds, so a missing competing phase is likelier than usual.", "A partly filled 5f shell has several states in r²SCAN, and a calculation can end in one that is up to 0.1 eV per atom above the lowest, with another gap and another ranking of the magnetic orders. In our tests against measurement, r²SCAN bound trivalent americium too weakly, by about 0.8 eV for each Am atom, and tetravalent by 0.4. So it can make americium divalent where it really isn't.", "r²SCAN puts the filled 5f levels of americium too high and the empty ones too low, so the real gap may be much wider than r²SCAN's, as it was by 1.5 to 2 eV in our tests of three dioxides.", "r²SCAN can choose the wrong magnetic order, or give one to a crystal that really has none."], "caution": "Some of these results are doubtful; see the notes after them.", "values": {"electron_mass_mₑ": 40, "electron_masses_by_direction_mₑ": {"along c": 17, "along b": "over 50", "normal to the bc plane": "over 50"}, "electron_density_of_states_mass_mₑ": 19, "effective_density_of_conduction_states_at_300_K_per_cm3": 2.1e+21, "conduction_bottom_at": "near k = (0.3, 0.5, −0.49)", "distance_to_the_next_conduction_band_of_its_spin_eV": 0.0, "distance_to_the_conduction_bottom_of_the_other_spin_eV": 1.18, "hole_mass_mₑ": 11, "hole_masses_by_direction_mₑ": {"along b": 4.1, "at 8° from the normal to the bc plane": 48, "at 8° from c": "over 50"}, "hole_density_of_states_mass_mₑ": 13, "effective_density_of_valence_states_at_300_K_per_cm3": 1.2e+21, "valence_top_at": "zone-boundary point k = (0.5, 0.5, 0)", "distance_to_the_next_valence_band_of_its_spin_eV": 0.0, "distance_to_the_valence_top_of_the_other_spin_eV": 0.24}, "structure": {"cell": {"a": 13.586, "b": 6.683, "c": 8.01, "beta": 125.37}, "sites": [["K", "8f", 0.1746, 0.0143, 0.2415], ["Am", "4e", 0, 0.5301, 0.25], ["F", "4e", 0, 0.85, 0.25], ["F", "8f", 0.0795, 0.373, 0.072], ["F", "8f", 0.1074, 0.2721, 0.4264], ["F", "8f", 0.181, 0.392, 0.8683]], "relaxed_in": "r²SCAN", "starting_structure": "a guess, made by putting other elements into another crystal's structure, with its cell estimated from like compounds, by learned potentials and a fit to DFT's volumes"}, "ground_state": {"method": "r²SCAN", "program": "dft", "energy_above_hull_meV_per_atom": 18, "magnetic_order": "ferromagnetic"}, "notes_on_the_results": {"notes": ["Electrons, whose edge lies at a point near k = (0.3, 0.5, −0.49): 17.4 mₑ along c, 65 along b and 330 normal to the bc plane, with a harmonic mean of 39.6. Their density-of-states mass, that of one band with both spins which would hold as many carriers as all their valleys do, is 19.1 mₑ. At the edge's own wavevector, the next band of its spin lies 0.02 eV higher. Among the states within 0.1 eV of the edge, that vertical distance falls to zero. The other spin's edge lies about 1.18 eV higher.", "The valence band comes within 0.02 eV of its top at a point near k = (0.3, 0.5, −0.49) too.", "Holes, whose edge lies at the zone-boundary point k = (0.5, 0.5, 0): 4.08 mₑ along b, 47.5 at 8° from the normal to the bc plane and 84 at 8° from c, with a harmonic mean of 10.8. Their band comes within 0.02 eV of that edge at a point near k = (0.3, 0.5, −0.49), where the gap counts as direct. Their density-of-states mass, that of one band with both spins which would hold as many carriers as all their valleys do, is 13.2 mₑ. At the edge's own wavevector, the next band of its spin lies 0.04 eV lower. Among the states within 0.1 eV of the edge, that vertical distance falls to zero. The other spin's edge lies about 0.24 eV lower.", "HSE06 puts the conduction bottom at zone-boundary point k = (0.5, 0.5, −0.5), so the electrons' masses may differ from these.", "HSE06 puts the valence top at Γ, so the holes' masses may differ from these.", "The gap of these bands, 1.18 eV, is well under HSE06's, 2.33, so their edges may be other states than the real ones, or have other shapes.", "The remaining notes are on the crystal's structure and ground state.", "The ground state's moments on americium are the spins alone, without the orbital moments that spin–orbit coupling brings. The real moments on americium, and their order, may be quite different, or they may vanish."], "on_the_method": {"known_error": "We have no test on magnets or on bands as narrow as its electrons' and holes', whose masses depend strongly on the functional, and whose real carriers often hop as small polarons."}}, "run_times": {"this_property": ["r²SCAN single point with band energies, 5 runs (20 atoms, 144 k-points, spin-polarised): from 75 s (bands at 1 k-point) to 3.3 min (bands at 320 k-points) on 16 vCPUs (Intel Xeon), summing to 12 min.", "BoltzTraP2, band interpolation and Boltzmann transport (20 atoms, 18 bands, 315 irreducible k-points): 7 s on 4 vCPUs (AMD EPYC).", "Together these used 3.2 vCPU-hours."]}}